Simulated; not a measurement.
{"formula": "Ca8Ir2Sn", "space_group": "C2", "property": "Mössbauer parameters", "of": {"nucleus": "193Ir"}, "method": {"name": "r²SCAN", "program": "dft", "known_error": "These runs use's own PAW data, which differ from the ground state's."}, "notes": ["Spin–orbit coupling is left out, which can move the gradients at and beside Ir and Sn. In our tests it moved some heavy elements' by next to nothing, and Bi's in Bi₂Se₃ by over half."], "values": {"sites": {"Ir1": {"isomer_shift_mm_per_s": 2.33, "quadrupole_splitting_mm_per_s": 1.97, "Vzz_1e21_V_per_m2": 12.6, "asymmetry": 0.31, "Vzz_axis": "at 35° to its shortest bond (to Ca)"}, "Ir2": {"isomer_shift_mm_per_s": 2.07, "quadrupole_splitting_mm_per_s": -1.02, "Vzz_1e21_V_per_m2": -6.58, "asymmetry": 0.12, "Vzz_axis": "at 53° to its shortest bond (to Ca)"}}, "mean_isomer_shift_mm_per_s": 2.2}, "structure": {"cell": {"a": 9.221, "b": 13.581, "c": 6.721, "beta": 124.71}, "sites": [["Ca", "4c", 0.1057, 0, 0.3084], ["Ca", "4c", 0.1534, 0.3689, 0.8996], ["Ca", "4c", 0.2045, 0.642, 0.0151], ["Ca", "4c", 0.2104, 0.7482, 0.5155], ["Ir", "2a", 0, 0.1948, 0], ["Ir", "2a", 0, 0.8169, 0], ["Sn", "2b", 0, 0.5438, 0.5]], "relaxed_in": "r²SCAN", "starting_structure": "a calculated one from the Alexandria database"}, "ground_state": {"method": "r²SCAN", "program": "dft", "energy_above_hull_meV_per_atom": 89, "magnetic_order": "none"}, "notes_on_the_results": {"notes": ["The parameters are for atoms at rest. Velocities are for the γ ray of 73 keV. The splitting has the sign of eQVzz, for the ground level's tabulated quadrupole moment Q of +751 mb (Stone, IAEA, INDC(NDS)-0833, 2021). A site's number counts its element's sites in the structure's order.", "By Löwdin's projections in the DFT code, Ir1's d orbitals hold 8.43 electrons, and dxy + dx²−y² − (dxz + dyz)/2 − dz² is −0.01, with z along the axis of Vzz; Ir2's d orbitals hold 8.43 electrons, and dxy + dx²−y² − (dxz + dyz)/2 − dz² is −0.01, with z along the axis of Vzz. These counts move charge from anions to cations, so they compare only between sites with like neighbours, and to about 0.03 electron. A positive imbalance makes Vzz more positive, but uneven p orbitals, which aren't counted, often outweigh it.", "The isomer shift is against Ir metal, from the density at the nucleus by a straight line that is fitted to the measured shifts of 7 sites. So few sites make the known error itself unsure, and five of them are complex ions, which we calculated in salts of our own choice."]}, "run_times": {"this_property": ["r²SCAN single point with electric field gradients (11 atoms, 588 k-points): 5.3 min on 4 vCPUs (Intel Xeon).", "r²SCAN single point with electric field gradients on a coarser k-mesh as a check (11 atoms, 288 k-points): 80 s on 4 vCPUs (Intel Xeon).", "r²SCAN single point (11 atoms, 288 k-points): 23 s on 16 vCPUs (AMD EPYC).", "Together these used 33 vCPU-minutes."]}}